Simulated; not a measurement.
{"formula": "BaGa2Te2S2", "space_group": "Cccm", "property": "electronic permittivity and Born charges", "method": {"name": "HSE06 perturbation theory, with the ions held, on the structure from r²SCAN+rVV10", "program": "dft", "known_error": "In our tests of HSE06 on 19 crystals without moments, the electronic permittivity was typically 2% from the measured one, and at worst 35% too low."}, "notes": ["The indices and the reflectance, at normal incidence, hold well below the gap and above the vibrations, and the polarisability is by Clausius and Mossotti's relation. A single permittivity is a mean over directions, and the single index and the reflectance follow from the mean electronic permittivity. The principal indices are listed lowest first, and the birefringence is their spread.", "Tensors have x along a and y in the plane of a and b, and a Born tensor is that of the atom at its site's listed position, with a row for each direction of the field.", "The structure's stability wasn't tested in HSE06.", "The values leave out spin–orbit coupling.", "The remaining notes are on the crystal's structure and ground state.", "The gap in r²SCAN+rVV10 is typically 20 to 30% too narrow, by our tests."], "caution": "Some of these results are doubtful; see the notes after them.", "structure": {"cell": {"a": 6.458, "b": 11.699, "c": 11.446}, "sites": [["Ba", "4a", 0, 0, 0.25], ["Ga", "8l", 0.0193, 0.2616, 0], ["Te", "8k", 0.25, 0.25, 0.3288], ["S", "8l", 0.2288, 0.1003, 0]], "relaxed_in": "r²SCAN+rVV10", "starting_structure": "a calculated one, made by putting other elements into a structure from the Materials Project or the Crystallography Open Database and relaxing it with the learned potential PET-OMat"}, "values": {"electronic_permittivity": 5.75, "refractive_index": 2.4, "principal_refractive_indices": [2.099, 2.495, 2.571], "birefringence": 0.472, "reflectance_below_the_gap": 0.169, "electronic_polarisability_Å3_per_formula_unit": 31.6, "electronic_permittivity_tensor": [[6.61, 0, 0], [0, 4.4, 0], [0, 0, 6.22]], "born_charges_e": [{"site": "Ba", "mean": 2.71, "tensor": [[1.96, 0, 0], [0, 3.37, 0], [0, 0, 2.79]]}, {"site": "Ga", "mean": 2.59, "tensor": [[3.75, 0.24, 0], [0.05, 1.47, 0], [0, 0, 2.56]]}, {"site": "Te", "mean": -1.69, "tensor": [[-1.82, -0.31, 0], [-0.35, -1.2, 0], [0, 0, -2.06]]}, {"site": "S", "mean": -2.25, "tensor": [[-2.9, -0.22, 0], [-0.29, -1.95, 0], [0, 0, -1.89]]}]}, "ground_state": {"method": "r²SCAN+rVV10", "program": "dft", "energy_above_hull_meV_per_atom": 49, "magnetic_order": "none"}, "notes_on_the_results": {"notes": ["Those differ slightly, which adds to the error of any difference between the runs, and can by itself fail a check.", "The field's first k-mesh was too coarse, so HSE06's response is from a finer one."]}, "run_times": {"this_property": ["HSE06 single point (14 atoms, 16 k-points): 19 s on 16 vCPUs (Intel Xeon).", "HSE06 DFPT permittivity and Born charges with their ground state (14 atoms, 16 k-points): 12 min on 32 vCPUs (Intel Xeon).", "r²SCAN DFPT permittivity and Born charges with their ground state (14 atoms, 16 k-points): 95 s on 16 vCPUs (Intel Xeon).", "r²SCAN DFPT permittivity and Born charges with their ground state (14 atoms, 48 k-points, further k-points of its own for the field's response): 74 s on 16 vCPUs (AMD EPYC).", "HSE06 DFPT permittivity and Born charges with their ground state (14 atoms, 75 k-points, further k-points of its own for the field's response): 4.1 min on 32 vCPUs (Intel Xeon).", "Together these used 9.4 vCPU-hours."]}}